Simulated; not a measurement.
{"formula": "ScNiSb", "space_group": "F-43m", "property": "vacancy", "of": {"defect": "Sc vacancy", "charge": 0}, "method": {"name": "r²SCAN supercell, relaxed in a fixed cell", "program": "dft", "known_error": "In 25 pure metals the vacancy's energy was 0.3 eV from the measured one on average and up to 1.1 eV off, and five vacancies other than O's in compounds with a gap were 0.2 to 1.1 eV too low; no alloy or metallic compound was checked, and of magnetic compounds only two oxides, whose O vacancies were 0.3 and 0.9 eV too high."}, "notes": ["It is in a supercell of 60 atoms that repeats every 11.4 Å.", "In the compound the chemical potential of Sc is at most its element's, and wherever it is lower, the vacancy costs less by as much.", "This functional tends to spread holes that may really be localised, with a distortion and a deep level, and no starting structure was made to localise a single one.", "Only the neutral defect was calculated, though in a crystal with a gap a charged one may cost less.", "The values leave out spin–orbit coupling."], "caution": "Some of these results are doubtful; see the notes after them.", "values": {"formation_energy_with_its_atom_put_in_its_element_eV": 3.5, "the_same_with_no_atom_moved_eV": 3.77, "element_as": "hcp Sc (space group P6_3/mmc, ferromagnetic in r²SCAN, unlike the real metal; the moments lower that metal by about 40 meV per Sc atom)", "change_of_net_moment_muB": null}, "structure": {"cell": {"a": 6.077}, "sites": [["Sc", "4a", 0, 0, 0], ["Ni", "4c", 0.25, 0.25, 0.25], ["Sb", "4b", 0.5, 0.5, 0.5]], "relaxed_in": "r²SCAN", "starting_structure": "a calculated one from the Materials Project"}, "ground_state": {"method": "r²SCAN", "program": "dft", "energy_above_hull_meV_per_atom": 0, "magnetic_order": "none"}, "notes_on_the_results": {"notes": ["Relaxing moves the nearest atoms: 4 Ni by 0.05 Å outwards; 6 Sb by 0.07 Å inwards.", "It has no moment in this cell, where both spins share an odd number of electrons equally, though a lone vacancy would have at least one unpaired. The crystal's gap in r²SCAN is 0.36 eV, and the vacancy leaves 3.0 holes in the valence band or near it. Electrons or holes crowd the band of so small a cell, and an estimate of that, 0.51 eV, has been taken off the energy. Even so, the vacancy's energy can lie 0.5 eV from a lone one's.", "A learned potential (PET-OMat) gave DFT its first guess, and found no other low minimum by pushing the atoms around this vacancy. Two further starting structures for DFT had a new bond between two of the vacancy's anions, or one anion moved into the empty site. Those gave no clearly lower form. Also relaxed: the same site from a starting structure with an anion in the empty site, 4.46 eV higher (its largest move is Sb's 2.57 Å and its shortest new contact is Ni–Sb at 2.73 Å).", "The remaining notes are on the crystal's structure and ground state.", "Without spin–orbit coupling, a narrow gap in r²SCAN of a compound of Sb, Te, Hg or Tl can be too wide as well as too narrow."]}, "run_times": {"this_property": ["The learned potential PET-OMat, relaxations of a supercell with a vacancy (59 atoms, 1 defect position): 32 s on 16 vCPUs (Intel Xeon).", "r²SCAN relaxation in a fixed cell, 5 runs (2×2×2 k-mesh): from 19 s (59 atoms, 4 steps) to 2.5 min (59 atoms, spin-polarised, 5 steps) on 16 vCPUs (AMD EPYC), summing to 5.3 min.", "r²SCAN single point, 7 runs (59 atoms): from 33 s to 1.7 min (both of those: 2×2×2 k-mesh, spin-polarised) on 16 vCPUs (AMD EPYC), summing to 7.5 min.", "r²SCAN single point, 3 runs: from 5 s (3 atoms, 160 k-points) to 43 s (59 atoms, 2×2×2 k-mesh) on 4 vCPUs (AMD EPYC), summing to 55 s.", "Together these used 3.6 vCPU-hours.", "Its runs, timed or not, include those on the perfect crystal, but not any shared ones behind its element's energy."]}}